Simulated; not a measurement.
{"formula": "C16H12O10", "space_group": "P-1", "property": "band gap", "method": {"name": "HSE06, without phonons or spin–orbit coupling, but for the values that name the coupling", "program": "dft", "known_error": ""}, "notes": ["HSE06's band edges were sought on its k-mesh, at points where the ground state's bands lie at or near their edges, and where its own levels pointed to a narrower gap. So a place that symmetry doesn't fix is usually taken from those bands, and is only rough.", "Coordinates of k are in the reciprocal axes of the conventional cell."], "structure": {"cell": {"a": 7.363, "b": 8.537, "c": 12.769, "alpha": 73.22, "beta": 72.68, "gamma": 71.48}, "sites": [["C", "2i", 0.0214, 0.2499, 0.4559], ["C", "2i", 0.1019, 0.1159, 0.6407], ["C", "2i", 0.1335, 0.1078, 0.5293], ["C", "2i", 0.21, 0.9886, 0.7108], ["C", "2i", 0.2048, 0.7194, 0.9165], ["C", "2i", 0.2167, 0.8828, 0.9058], ["C", "2i", 0.2449, 0.4196, 0.0217], ["C", "2i", 0.2443, 0.5973, 0.0121], ["C", "2i", 0.2604, 0.9272, 0.9903], ["C", "2i", 0.2703, 0.972, 0.4876], ["C", "2i", 0.2893, 0.6396, 0.097], ["C", "2i", 0.2964, 0.8048, 0.086], ["C", "2i", 0.3518, 0.8548, 0.67], ["C", "2i", 0.3478, 0.8489, 0.1756], ["C", "2i", 0.3782, 0.8461, 0.5586], ["C", "2i", 0.471, 0.2948, 0.4864], ["H", "2i", 0.0017, 0.7761, 0.3281], ["H", "2i", 0.0064, 0.6497, 0.693], ["H", "2i", 0.1665, 0.6853, 0.8519], ["H", "2i", 0.1708, 0.4347, 0.8116], ["H", "2i", 0.2339, 0.4302, 0.6827], ["H", "2i", 0.2651, 0.0566, 0.9803], ["H", "2i", 0.2945, 0.9678, 0.4005], ["H", "2i", 0.2928, 0.2, 0.1223], ["H", "2i", 0.2671, 0.4898, 0.4501], ["H", "2i", 0.3188, 0.5448, 0.171], ["H", "2i", 0.4443, 0.7596, 0.7219], ["H", "2i", 0.4342, 0.7429, 0.3145], ["O", "2i", 0.0709, 0.2417, 0.3501], ["O", "2i", 0.1066, 0.634, 0.5071], ["O", "2i", 0.1269, 0.4742, 0.7413], ["O", "2i", 0.1751, 0.0133, 0.817], ["O", "2i", 0.2166, 0.3685, 0.9491], ["O", "2i", 0.2826, 0.3205, 0.1173], ["O", "2i", 0.3471, 0.9917, 0.1776], ["O", "2i", 0.3652, 0.397, 0.4156], ["O", "2i", 0.3956, 0.7157, 0.2551], ["O", "2i", 0.4449, 0.3136, 0.5824]], "relaxed_in": "r²SCAN+rVV10", "starting_structure": "a measured one from the Crystallography Open Database"}, "values": {"band_gap_eV": 3.66, "gap_type": "indirect, but nearly direct", "valence_top_at": "zone-boundary point k = (0.5, 0.5, 0)", "conduction_bottom_at": "near k = (−0.33, 0.13, 0.24)", "least_direct_gap_eV": 3.68, "least_direct_gap_at": "near k = (0.39, 0.27, −0.12)", "band_gap_with_spin_orbit_eV": 3.66}, "ground_state": {"method": "r²SCAN+rVV10", "program": "dft", "energy_above_hull_meV_per_atom": 159, "band_gap_eV": 2.88, "magnetic_order": "none"}, "notes_on_the_results": {"notes": ["Spin–orbit coupling doesn't change the gap in r²SCAN on this structure, and so is taken not to change HSE06's.", "The remaining notes are on the crystal's structure and ground state.", "Its volume ends 6% smaller than in the measured structure from which it began. The calculation leaves out thermal and zero-point expansion."]}, "run_times": {"this_property": ["HSE06 single point with band energies (76 atoms, 12 k-points, bands at 8 k-points): 58 s on 32 vCPUs (Intel Xeon).", "r²SCAN single point, 2 runs (76 atoms): 15 s (18 k-points) and 37 s (60 k-points) on 16 vCPUs (Intel Xeon).", "r²SCAN single point with band energies, 3 runs (76 atoms, 18 k-points): from 21 s (bands at 15 k-points) to 2.0 min (bands at 96 k-points) on 16 vCPUs (Intel Xeon), summing to 3.1 min.", "r²SCAN+SOC single point with band energies (76 atoms, 18 k-points, with a search for the band edges over many further k-points): 95 s on 16 vCPUs (Intel Xeon).", "Together these used 2.0 vCPU-hours.", "Of these, the runs added for a study of the band edges with spin–orbit coupling (methods run: r²SCAN, r²SCAN+SOC) used 88 vCPU-minutes.", "A calculation may also rest on runs that weren't added for it."]}}